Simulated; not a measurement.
{"formula": "NaHg2O2I", "space_group": "P6_222", "property": "elastic stiffness", "method": {"name": "r²SCAN, from the stresses under strains of about 1% with the atoms relaxed, at 0 K", "program": "dft", "known_error": "In our tests of r²SCAN on semiconductors and insulators without moments, the bulk modulus was typically 6% from the measured one (167 crystals), and the shear modulus 4%, mostly too high (57)."}, "notes": ["The constants are the independent ones, in Voigt's notation, with x along a and y in the plane of a and b.", "The first three moduli are a polycrystal's, as Hill's means of Reuss's and Voigt's bounds, and they give the sound speeds and the Debye temperature. The hydrostatic bulk modulus is a single crystal's, in the limit of zero pressure. The minimum conductivity is Cahill's estimate of what vibrations alone would carry in the same solid fully disordered, at high temperature, and isn't the crystal's.", "An elastically stable crystal can still have unstable vibrations.", "The values leave out spin–orbit coupling.", "The remaining notes are on the crystal's structure and ground state.", "The gap in r²SCAN is typically 20 to 30% too narrow, by our tests.", "With spin–orbit coupling a gap in r²SCAN is usually too narrow, so it needn't be nearer the real one than the gap without."], "caution": "Some of these results are doubtful; see the notes after them.", "values": {"bulk_modulus_GPa": 38.2, "shear_modulus_GPa": 12.3, "young_modulus_GPa": 33.2, "poisson_ratio": 0.35, "elastically_stable": true, "elastic_constants_GPa": {"C11": 88.9, "C12": 49.4, "C13": 13.7, "C33": 46.6, "C44": 4.7}, "density_g_per_cm3": 7.4, "hydrostatic_bulk_modulus_GPa": 34.3, "bulk_modulus_bounds_GPa": [34.3, 42.0], "shear_modulus_bounds_GPa": [8.8, 15.7], "universal_anisotropy_index": 4.1, "bulk_over_shear_modulus": 3.11, "young_moduli_along_x_y_z_GPa": [60.6, 60.6, 43.9], "linear_compressibilities_along_x_y_z_per_TPa": [5.42, 5.42, 18.3], "longitudinal_sound_speed_km_per_s": 2.71, "transverse_sound_speed_km_per_s": 1.29, "mean_sound_speed_km_per_s": 1.45, "debye_temperature_K": 154, "minimum_lattice_thermal_conductivity_W_per_m_K": 0.38}, "structure": {"cell": {"a": 6.692, "c": 10.117}, "sites": [["Na", "3a", 0, 0, 0], ["Hg", "6f", 0.5, 0, 0.167], ["O", "6j", 0.1497, 0.2994, 0.5], ["I", "3d", 0.5, 0, 0.5]], "relaxed_in": "r²SCAN", "starting_structure": "a measured one from the Crystallography Open Database"}, "ground_state": {"method": "r²SCAN", "program": "dft", "energy_above_hull_meV_per_atom": 0, "magnetic_order": "none"}, "notes_on_the_results": {"notes": ["The crystal is so anisotropic that its polycrystal's shear modulus, and what follows from that, is only a rough guide."]}, "run_times": {"this_property": ["r²SCAN relaxation in a fixed cell for the elastic constants, 5 runs (18 atoms, 75 k-points): from 9 s (1 step) to 36 s (4 steps) on 16 vCPUs (AMD EPYC), summing to 1.8 min."]}}